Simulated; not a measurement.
{"formula": "Ti4CN3", "space_group": "P2/c", "property": "electric field gradients and quadrupole couplings", "method": {"name": "r²SCAN", "program": "dft", "known_error": "In our tests on 74 crystals, 83 quadrupole couplings of various elements lay typically 10% from the measured ones, and within 25% four times in five, though small ones can be far off."}, "notes": ["The gradients are for atoms at rest. Vzz is the tensor's principal value of largest size. A coupling is the size of eQVzz/h, for the isotope's tabulated quadrupole moment Q (Stone, IAEA, INDC(NDS)-0833, 2021). A site's number counts its element's sites in the structure's order."], "caution": "Some of these results are doubtful; see the notes after them.", "values": {"sites": {"Ti1": {"Vzz_1e21_V_per_m2": 2.47, "asymmetry": 0.1, "isotope": "49Ti", "quadrupole_coupling_size_MHz": 14.8, "highest_NQR_line_MHz": 3.16}, "Ti2": {"Vzz_1e21_V_per_m2": -2.35, "asymmetry": 0.11, "isotope": "49Ti", "quadrupole_coupling_size_MHz": 14.0, "highest_NQR_line_MHz": 3.0}, "C": {"Vzz_1e21_V_per_m2": -0.07, "asymmetry": 0.2}, "N1": {"Vzz_1e21_V_per_m2": 0.44, "asymmetry": 0.47, "Vzz_axis": "towards a neighbouring Ti", "isotope": "14N", "quadrupole_coupling_size_MHz": 0.216, "highest_NQR_line_MHz": 0.187}, "N2": {"Vzz_1e21_V_per_m2": -0.73, "asymmetry": 0.02, "Vzz_axis": "towards a neighbouring Ti", "isotope": "14N", "quadrupole_coupling_size_MHz": 0.363, "highest_NQR_line_MHz": 0.274}, "N3": {"Vzz_1e21_V_per_m2": 0.63, "asymmetry": 0.37, "Vzz_axis": "towards a neighbouring Ti", "isotope": "14N", "quadrupole_coupling_size_MHz": 0.312, "highest_NQR_line_MHz": 0.263}}}, "structure": {"cell": {"a": 5.219, "b": 6.016, "c": 5.211, "beta": 109.49}, "sites": [["Ti", "4g", 0.244, 0.1228, 0.0018], ["Ti", "4g", 0.2511, 0.3716, 0.4928], ["C", "2e", 0, 0.1259, 0.25], ["N", "2e", 0, 0.623, 0.25], ["N", "2f", 0.5, 0.3764, 0.25], ["N", "2f", 0.5, 0.8731, 0.25]], "relaxed_in": "r²SCAN", "starting_structure": "a calculated one from the Alexandria database"}, "ground_state": {"method": "r²SCAN", "program": "dft", "energy_above_hull_meV_per_atom": 0, "magnetic_order": "none"}, "notes_on_the_results": {"notes": ["By Löwdin's projections, N1's p orbital along the axis of Vzz holds 1.43 electrons, and the two across it 1.44 each on average; N2's p orbital along the axis of Vzz holds 1.45 electrons, and the two across it 1.43 each on average; N3's p orbital along the axis of Vzz holds 1.42 electrons, and the two across it 1.44 each on average. These counts move charge from anions to cations, so they compare only between sites with like neighbours, and to about 0.03 electron. In our tests an imbalance of under 0.2 electron followed the gradient poorly.", "At Ti1, Ti2 and C, a coarser mesh of k-points may change the gradient by up to a quarter, or by 0.04 × 10²¹ V/m² where it is small."]}, "run_times": {"this_property": ["r²SCAN single point with electric field gradients, 2 runs (16 atoms): 10 s (512 k-points) and 19 s (1,296 k-points) on 16 vCPUs (AMD EPYC).", "r²SCAN single point (16 atoms, 512 k-points): 12 s on 16 vCPUs (AMD EPYC).", "Together these used 11 vCPU-minutes."]}}